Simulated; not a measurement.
{"formula": "CoSi64", "space_group": "R-3m", "property": "effective masses", "method": {"name": "r²SCAN without spin–orbit coupling or phonons, as the bare bands' conductivity masses, averaged over each edge's carriers at 300 K", "program": "The DFT code and BoltzTraP2 26.3.1", "known_error": "We have no test on magnets, whose masses depend strongly on the functional."}, "notes": ["A carrier's mass is the harmonic mean over directions.", "The distance to the next band is the least at one k-point, among the states within 0.1 eV of the edge.", "A density-of-states mass is that of one band with both spins which would hold as many carriers.", "The moments are held in their order, which a real crystal may have lost at 300 K. Another order, even of nearly the same energy, can halve or double a heavy mass.", "The calculated cell is nearly 32 copies of a smaller one. That folds the bands, so the next band can be the same one, brought from another wavevector.", "The remaining notes are on the crystal's structure and ground state.", "r²SCAN puts the magnetic metals Cr, Fe and Co too low in energy beside many of their compounds, so one that has been made can seem unstable, most of all where that element is among its competing phases.", "In an intermetallic compound, boride, carbide or silicide of a transition metal, the gap in r²SCAN can be too wide as well as too narrow.", "r²SCAN can choose the wrong magnetic order, or give one to a crystal that really has none."], "caution": "Some of these results are doubtful; see the notes after them.", "values": {"electron_mass_mₑ": 0.53, "electron_masses_by_direction_mₑ": {"in the ab plane": 0.62, "along c": 0.41}, "electron_density_of_states_mass_mₑ": 1.2, "effective_density_of_conduction_states_at_300_K_per_cm3": 3.2e+19, "distance_to_the_next_conduction_band_of_its_spin_eV": 0.0, "distance_to_the_conduction_bottom_of_the_other_spin_eV": 0.01, "hole_mass_mₑ": 0.56, "hole_masses_by_direction_mₑ": {"in the ab plane": 0.4, "along c": 2.5}, "hole_density_of_states_mass_mₑ": 1.7, "effective_density_of_valence_states_at_300_K_per_cm3": 5.3e+19, "distance_to_the_next_valence_band_of_its_spin_eV": 0.0, "distance_to_the_valence_top_of_the_other_spin_eV": 0.16}, "structure": {"cell": {"a": 15.419, "c": 18.889}, "sites": [["Co", "3a", 0, 0, 0], ["Si", "6c", 0, 0, 0.1865], ["Si", "6c", 0, 0, 0.3117], ["Si", "18h", 0.0832, 0.9168, 0.3538], ["Si", "18h", 0.0831, 0.9169, 0.4788], ["Si", "18h", 0.0839, 0.9161, 0.8538], ["Si", "18h", 0.0857, 0.9143, 0.9786], ["Si", "18h", 0.1672, 0.8328, 0.0228], ["Si", "18h", 0.1666, 0.8334, 0.1474], ["Si", "36i", 0.0003, 0.2504, 0.8118], ["Si", "36i", 0.0002, 0.2501, 0.687]], "relaxed_in": "r²SCAN", "starting_structure": "a calculated one from the Open Quantum Materials Database"}, "ground_state": {"method": "r²SCAN", "program": "dft", "energy_above_hull_meV_per_atom": 44, "magnetic_order": "ferromagnetic", "kind_of_order_is_decided_in_this_method": false}, "notes_on_the_results": {"notes": ["HSE06 leaves no gap, so the real crystal may be a semimetal without these band edges.", "The remaining notes are on the crystal's structure and ground state.", "The magnetic order is undecided, since the lowest states are too close to rank with confidence. The spins lie 10.9 Å or more apart and hardly couple, so they would be paramagnetic at all but the lowest temperatures.", "The gap depends on the order: in r²SCAN and on the same k-points, another state, with opposed spins and no net moment, has a gap that is 0.06 eV wider."]}, "run_times": {"this_property": ["r²SCAN single point with band energies, 9 runs (65 atoms, 32 k-points, spin-polarised): from 25 s (bands at 1 k-point) to 3.8 min (bands at 236 k-points) on 16 vCPUs (AMD EPYC), summing to 23 min.", "BoltzTraP2, band interpolation and Boltzmann transport (65 atoms, 20 bands, 553 irreducible k-points): 6 s on 4 vCPUs (Intel Xeon).", "Together these used 6.1 vCPU-hours."]}}